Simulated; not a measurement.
{"material": "amorphous Zr₄₀Y₂₇Hf₂₄Ti₉ oxide", "family": "amorphous high-κ oxides", "design": {"base": "Zr", "second": "Hf", "second_percent": 24, "third": "Ti", "third_percent": 9, "fourth": "Y", "fourth_percent": 27, "nitrogen": 0}, "nominal_atomic_percent": {"Hf": 8.38, "O": 65.1, "Ti": 3.14, "Y": 9.42, "Zr": 13.96}, "method": "One cell of this glass, which learned potentials quenched from the melt and DFT then relaxed. One cell's values scatter about the glass's. Springs kept the hot anions from pairing. So fast a quench leaves more disorder than a real glass has, and the composition may really crystallise or unmix. VASP then calculated the cells in r²SCAN+rVV10 at one k-point, without spin. A cell counts as relaxed if no force is over 0.15 eV/Å. A learned potential proposes how the ions follow a strain or a field, and directions in which it slides are pinned. That can leave one cell's modulus a fifth too high. The moduli are Voigt's averages, an upper bound. Neighbours are counted within 1.32 times the cation's usual distance to its three nearest anions, and their means are over the cations. The mean bond length averages each kind of bond's median. The formation energy is from the elements' crystals and molecules, whose runs had their own cutoff and k-meshes, with no correction. The electrons' responses are plain r²SCAN's. The spectrum is of independent electrons on a finer mesh, with the empty bands raised by HSE06's shift. Tauc's line is fitted where α is 30,000 to 200,000 per cm, and no gap is given where it ends well below the cells' lowest transitions. The index is at 633 nm, from ε∞ in a finite field, with that spectrum's dispersion.", "check_against_measurements": {"summary": "Against measurements on dense films and bulk glasses of oxides and oxynitrides, this method's mean error, and its root-mean-square error in a change, were: density 1% low and 5% (45 cases); Young's modulus 18% low and 21% (29 cases); index 1% high and 3% (34 cases); dielectric constant κ 3% low and 37% (76 cases); Tauc gap 13% low and 23% (31 cases, and 1 with no value). Over amorphous materials of all sorts, they were 1% high and 2% for 50 bond lengths, and 1% high and 13% for 53 coordination numbers. No formation energy or thermal conductivity was compared.", "properties": {"density": {"bar": "met", "least_change_taken_as_resolved": "12%"}, "Young's modulus": {"bar": "missed, with an error in a change of 21% (23% among films), against a bar of 11% and 64% for predicting no change", "least_change_taken_as_resolved": "26%"}, "refractive index": {"bar": "missed, with an error in a change of 4.1% among films, against a bar of 3.5% and 19% for predicting no change", "least_change_taken_as_resolved": "7%"}, "dielectric constant κ": {"bar": "missed, with an error in a change of 37% (45% among films), against a bar of 15% and 90% for predicting no change", "least_change_taken_as_resolved": "57%"}, "Tauc gap": {"bar": "missed, with an error in a change of 23%, against a bar of 9% and 39% for predicting no change", "least_change_taken_as_resolved": "26%"}, "mean bond length": {"bar": "missed, with an error in a change of 2.7% among films, against a bar of 2% and 22% for predicting no change", "least_change_taken_as_resolved": "4%"}, "mean coordination number": {"bar": "missed, with an error in a change of 13% (15% among films), against a bar of 10% and 69% for predicting no change", "least_change_taken_as_resolved": "17%"}}}, "known_limit": "In the comparison with measurements, five of nine films with much La or Zr had a calculated κ of 1.6 to 1.8 times the measured one, though two of LaLuO₃ had a third too little. So a rise in κ that comes from adding either may not be real.", "atoms_in_the_cell": {"Hf": 9, "O": 67, "Ti": 3, "Y": 10, "Zr": 14}, "density_g_per_cm3": 6.237, "youngs_modulus_gpa": 130.669, "mean_coordination": 6.389, "mean_bond_length_angstrom": 2.154, "formation_energy_ev_per_atom": -3.701, "static_dielectric_constant": 20.176, "refractive_index": 2.112, "tauc_gap_ev": 4.243, "bulk_modulus_gpa": 105.518, "shear_modulus_gpa": 50.506, "electronic_dielectric_constant": 4.314, "hse06_gap_between_levels_at_gamma_ev": 4.364, "failures": [], "structure_from_the_learned_potential": {"cubic_cell_side_angstrom": 11.009, "positions_angstrom": {"Hf": [[5.495, 9.105, 0.876], [1.997, 6.1, 4.632], [6.236, 4.419, 7.116], [3.883, 1.043, 1.017], [4.474, 7.894, 6.215], [4.142, 0.02, 4.041], [3.502, 1.996, 7.573], [1.957, 6.381, 7.888], [10.589, 8.225, 4.346]], "O": [[10.217, 2.722, 10.082], [2.385, 2.516, 9.077], [2.823, 8.43, 7.414], [0.718, 2.385, 4.121], [5.849, 0.119, 0.246], [2.577, 2.592, 0.556], [7.517, 5.764, 3.807], [0.143, 7.225, 8.424], [8.139, 1.291, 5.724], [3.672, 9.426, 5.142], [1.946, 8.845, 9.655], [1.346, 4.904, 9.157], [9.572, 7.42, 5.872], [3.428, 8.379, 1.025], [2.44, 4.179, 4.031], [6.135, 1.893, 2.351], [5.024, 0.853, 8.473], [7.588, 3.516, 10.51], [1.991, 2.748, 6.345], [5.123, 4.616, 2.608], [6.093, 10.779, 4.443], [4.271, 1.551, 5.582], [2.213, 5.213, 0.677], [8.765, 1.204, 2.644], [8.839, 8.053, 3.318], [5.963, 7.249, 1.371], [7.261, 7.071, 8.542], [3.53, 6.1, 9.047], [7.577, 0.065, 8.483], [4.516, 10.412, 2.207], [3.444, 1.794, 3.0], [5.034, 2.447, 10.881], [5.19, 5.085, 10.954], [10.502, 4.436, 1.461], [2.091, 0.325, 4.638], [8.105, 1.099, 0.176], [8.265, 4.928, 7.196], [10.978, 10.39, 10.525], [9.201, 8.862, 8.52], [0.072, 1.865, 1.431], [7.786, 9.609, 6.141], [7.525, 8.669, 10.766], [6.117, 3.813, 5.269], [0.779, 5.319, 6.28], [9.309, 5.474, 9.451], [5.683, 6.178, 6.362], [1.402, 8.038, 5.185], [0.115, 9.264, 2.455], [5.388, 9.269, 7.412], [0.373, 10.149, 7.712], [0.079, 7.944, 0.093], [1.921, 0.072, 1.645], [10.118, 2.604, 7.273], [3.694, 6.586, 3.68], [8.923, 6.511, 1.071], [5.809, 7.874, 4.539], [10.708, 10.176, 5.111], [2.787, 0.059, 7.456], [4.555, 3.72, 8.063], [3.051, 10.957, 10.489], [9.598, 3.994, 4.4], [3.177, 6.231, 6.246], [0.153, 6.341, 3.526], [8.007, 3.87, 2.078], [5.179, 8.914, 9.889], [7.144, 2.717, 8.085], [7.254, 9.764, 2.179]], "Ti": [[0.076, 9.069, 9.185], [7.218, 0.556, 1.722], [2.6, 2.37, 4.636]], "Y": [[0.295, 0.4, 3.13], [1.046, 1.381, 10.434], [6.302, 0.432, 6.555], [0.071, 5.81, 10.739], [7.8, 2.71, 4.162], [3.965, 6.303, 1.476], [9.267, 8.679, 1.194], [7.208, 6.374, 10.69], [1.438, 3.572, 2.072], [9.404, 10.907, 6.892]], "Zr": [[9.323, 2.684, 0.931], [8.957, 3.588, 8.686], [5.667, 5.694, 4.263], [0.029, 3.529, 5.788], [9.183, 6.83, 7.705], [6.559, 1.548, 9.738], [1.669, 9.322, 0.699], [3.218, 4.297, 9.897], [6.094, 3.674, 1.157], [9.264, 5.546, 2.887], [7.276, 9.085, 4.287], [3.638, 9.789, 8.848], [7.059, 9.075, 8.817], [1.747, 9.899, 6.095]]}}, "structure_relaxed_by_dft": {"cubic_cell_side_angstrom": 10.992, "positions_angstrom": {"Hf": [[5.506, 9.082, 0.873], [1.983, 6.092, 4.63], [6.233, 4.437, 7.125], [3.87, 1.029, 1.016], [4.462, 7.887, 6.21], [4.141, 0.012, 4.035], [3.496, 2.006, 7.554], [1.961, 6.386, 7.887], [10.582, 8.227, 4.315]], "O": [[10.21, 2.722, 10.066], [2.377, 2.503, 9.058], [2.818, 8.425, 7.402], [0.715, 2.386, 4.102], [5.844, 0.123, 0.259], [2.578, 2.588, 0.546], [7.493, 5.729, 3.812], [0.143, 7.219, 8.409], [8.124, 1.307, 5.702], [3.653, 9.407, 5.127], [1.939, 8.846, 9.63], [1.346, 4.885, 9.133], [9.54, 7.434, 5.844], [3.434, 8.376, 1.01], [2.43, 4.172, 4.036], [6.134, 1.895, 2.357], [5.004, 0.848, 8.465], [7.578, 3.511, 10.484], [1.995, 2.753, 6.328], [5.099, 4.602, 2.604], [6.091, 10.746, 4.434], [4.279, 1.542, 5.577], [2.2, 5.204, 0.684], [8.762, 1.218, 2.646], [8.83, 8.005, 3.291], [5.963, 7.223, 1.38], [7.244, 7.039, 8.514], [3.523, 6.108, 9.057], [7.565, 0.068, 8.481], [4.53, 10.387, 2.203], [3.448, 1.791, 2.993], [5.022, 2.442, 10.866], [5.186, 5.071, 10.934], [10.484, 4.417, 1.474], [2.09, 0.335, 4.633], [8.095, 1.09, 0.186], [8.274, 4.91, 7.161], [10.948, 10.368, 10.537], [9.185, 8.831, 8.534], [0.084, 1.853, 1.419], [7.768, 9.6, 6.156], [7.494, 8.646, 10.749], [6.086, 3.814, 5.285], [0.757, 5.316, 6.271], [9.3, 5.457, 9.425], [5.664, 6.181, 6.363], [1.396, 8.023, 5.188], [0.115, 9.242, 2.453], [5.375, 9.272, 7.39], [0.361, 10.149, 7.712], [0.088, 7.923, 0.091], [1.943, 0.061, 1.663], [10.109, 2.563, 7.258], [3.672, 6.587, 3.67], [8.926, 6.495, 1.044], [5.799, 7.859, 4.54], [10.694, 10.168, 5.098], [2.774, 0.072, 7.437], [4.55, 3.715, 8.06], [3.03, 10.954, 10.465], [9.588, 3.998, 4.382], [3.165, 6.219, 6.243], [0.166, 6.34, 3.512], [7.987, 3.877, 2.066], [5.17, 8.915, 9.867], [7.124, 2.715, 8.064], [7.259, 9.739, 2.183]], "Ti": [[0.062, 9.054, 9.179], [7.216, 0.549, 1.739], [2.606, 2.366, 4.622]], "Y": [[0.29, 0.401, 3.121], [1.037, 1.373, 10.402], [6.292, 0.444, 6.54], [0.075, 5.781, 10.734], [7.765, 2.738, 4.157], [3.954, 6.298, 1.463], [9.249, 8.671, 1.168], [7.208, 6.333, 10.651], [1.444, 3.559, 2.076], [9.391, 10.915, 6.887]], "Zr": [[9.311, 2.675, 0.938], [8.949, 3.57, 8.67], [5.637, 5.687, 4.26], [0.027, 3.518, 5.775], [9.185, 6.807, 7.673], [6.543, 1.539, 9.725], [1.665, 9.299, 0.697], [3.214, 4.276, 9.889], [6.08, 3.669, 1.159], [9.248, 5.556, 2.885], [7.28, 9.052, 4.295], [3.633, 9.797, 8.829], [7.039, 9.05, 8.788], [1.737, 9.887, 6.086]]}}, "run_times": ["melt and quench on the learned potential PET-MAD-S 1.6 (with VASP's single points, to correct its pressure), 6 runs (98 to 103 atoms): 7,213 to 12,728 s each on 4 vCPUs (AMD EPYC).", "r²SCAN+rVV10 relaxation in VASP, 6 runs (98 to 103 atoms): 313 to 625 s each on 16 vCPUs (AMD EPYC, Intel Xeon).", "r²SCAN response to a field in VASP, 4 runs (98 to 103 atoms): 1,391 to 2,519 s each on 16 vCPUs (AMD EPYC, Intel Xeon).", "r²SCAN+rVV10 force constants in VASP, 4 runs (98 to 103 atoms): 717 to 811 s each on 16 vCPUs (AMD EPYC).", "r²SCAN+rVV10 elastic constants in VASP, 6 runs (98 to 103 atoms): 1,125 to 1,564 s each on 16 vCPUs (AMD EPYC, Intel Xeon).", "HSE06 levels in VASP, 4 runs (98 to 103 atoms): 343 to 420 s each on 16 vCPUs (AMD EPYC).", "r²SCAN optical spectrum in VASP, 4 runs (98 to 103 atoms): 848 to 1,041 s each on 16 vCPUs (AMD EPYC, Intel Xeon)."]}